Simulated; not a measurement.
{"property": "binding energies and charge levels of a defect pair", "host": "4H-SiC", "formula": "SiC", "space_group": "P6_3mc", "defect": "Sc on a site of Si next to Sc on a site of Si", "symbol": "Sc_Si–Sc_Si", "method": "The defects' values and the gaps are calculated by DFT, and not measured. The main ones are the hybrid HSE06's, with r²SCAN's beside them where those were obtained. The program is the DFT code, a plane-wave PAW code, at 420 eV, with one mean-value k-point in each supercell. In every functional the cell is held at r²SCAN's lattice, and the host's sites and the distances between them are r²SCAN's. At each charge r²SCAN relaxed many starts in the small cell (sites, bonds made or broken, spins and random moves), and the best of those in the main cell. HSE06 then relaxed the best few at the charges that might be stable, with further starts where a carrier might settle on one atom. In the main cell the lowest states' energies add r²SCAN's change from that k-point to a 2×2×2 mesh. Charged cells have Kumagai and Oba's correction (Phys. Rev. B 89, 195205), by our own code, with the static permittivity. Band edges are the perfect crystal's in the same functional, a hybrid's from a coarse mesh plus r²SCAN's change to a fine one, and they aren't shifted to the measured gap. As a check of the size, r²SCAN's lowest structures were relaxed again in the large cell. There is no spin–orbit coupling, dispersion term or vibrational energy. Each run's spin is collinear and fixed. Open shells with no net spin were tried only on dangling bonds in a covalent crystal, or where some moments had turned over by themselves. Holes on separate anions were mostly tried only with parallel spins, so their net spin is undecided.", "known_error": "Against 60 measured levels of pairs, most of them in Si and none a deep one in an oxide, this method's HSE06 missed by 0.09 eV on average and by at most 0.42, so close levels or spins may be in the wrong order, and 14 of the 60 came out metastable or at or beyond a band's edge. Against 18 measured binding energies HSE06 missed by 0.21 eV on average and by at most 0.74, nearly always binding too strongly. Other functionals' values weren't checked against measurements. Levels in wide-gap oxides and nitrides are probably less sure, since they move with the share of exact exchange. The large cell moved about 95% of r²SCAN's levels and bindings by 0.09 eV or less, though it tends to move a layered host's further. Searching 61 defects again, with three times the random moves, found a lower state in HSE06 for 5 of them, by 0.2 to 0.5 eV, and at 7 of 183 stable charges.", "definitions": "The two parts are nearest neighbours of their kinds of site, and an interstitial lies beside its partner or on an atom beside it. A binding energy is the separate parts' energy less the pair's, so it's positive where they attract. At a fixed charge the parts share it in the cheapest way that their counted states allow, which may leave a hole (h⁺) or an electron (e⁻) to the crystal. At a given Fermi level each has its own stable charge, and electrons come and go at that level. A neutral defect is the lowest of its neutral state and its charged ones with their carriers given to the crystal, at the band's edge or self-trapped. Each charge has the lowest sites, shape and spin that were found for it, so a level may join states on unlike sites. Levels are thermodynamic. Stable charges, structures and unlabelled values are HSE06's. A level at or just beyond an edge is of a localised state, and may lie inside the real gap, above all where HSE06's is too narrow. Another functional's values are for the same charges, from its own valence band, and may lie outside its own gap. They're left out where no such state was obtained in it, or its lowest isn't counted. A state isn't counted if a carrier has over 30% of its weight spread on the far half of the atoms, so shallow, hydrogen-like levels are missing, and such a donor or acceptor shows as charged across the gap. Nor is one in which the host breaks down at an extreme charge, by joining its anions with more holes than the parts bring or by further atoms leaving their sites, though most that have a milder charge's shape do count, as do most pairs with v_O at +2. Such states weren't searched in full. A state's energy is its cell's less the perfect cell's, with its electrons exchanged at the valence band's top and no reservoir for its atoms. Its nearest atoms are in Å from its middle. An atom's moment is the spin in its share of the cell, which can be a neighbour's dangling bond's. A small v is a vacancy.", "notes_with_values_in_HSE06_unless_they_name_another_method": ["Some of these results are doubtful; see the notes after them."], "band_gap_eV": {"HSE06": 3.14, "r2SCAN": 2.6}, "binding_energies": {"at_fixed_charge": [{"reaction": "Sc_Si(0) + Sc_Si(0) → Sc_Si–Sc_Si(0)", "binding_eV": {"HSE06": -0.02, "r2SCAN": -0.03, "r2SCAN_in_the_large_cell": -0.02}}, {"reaction": "Sc_Si(-1) + Sc_Si(0) → Sc_Si–Sc_Si(-1)", "binding_eV": {"HSE06": -0.03, "r2SCAN": -0.08, "r2SCAN_in_the_large_cell": -0.02}}, {"reaction": "Sc_Si(-1) + Sc_Si(-1) → Sc_Si–Sc_Si(-2)", "binding_eV": {"HSE06": -0.48, "r2SCAN": -0.49, "r2SCAN_in_the_large_cell": -0.42}}], "by_fermi_level_in_HSE06": [{"fermi_level": "the valence band's top", "reaction": "Sc_Si(0) + Sc_Si(0) → Sc_Si–Sc_Si(0)", "binding_eV": {"HSE06": -0.02}}, {"fermi_level": "mid-gap", "reaction": "Sc_Si(-1) + Sc_Si(-1) → Sc_Si–Sc_Si(-2)", "binding_eV": {"HSE06": -0.48}}, {"fermi_level": "the conduction band's bottom", "reaction": "Sc_Si(-1) + Sc_Si(-1) → Sc_Si–Sc_Si(-2)", "binding_eV": {"HSE06": -0.48}}], "between_neutral_defects_in_HSE06": {"binding_eV": {"HSE06": -0.02}, "with_their_carriers_in_the_crystal": []}}, "stable_charges_in_HSE06": [0, -1, -2], "charge_transition_levels": [{"transition": "(0/-1)", "above_valence_band_eV": {"HSE06": 0.48, "r2SCAN": 0.28, "r2SCAN_in_the_large_cell": 0.19}, "below_conduction_band_in_HSE06_eV": 2.66}, {"transition": "(-1/-2)", "above_valence_band_eV": {"HSE06": 0.93, "r2SCAN": 0.64, "r2SCAN_in_the_large_cell": 0.6}, "below_conduction_band_in_HSE06_eV": 2.21}], "levels_at_or_just_beyond_an_edge_in_HSE06": [{"transition": "(+1/0)", "above_valence_band_eV": {"HSE06": -0.01, "r2SCAN": -0.24}, "below_conduction_band_in_HSE06_eV": 3.15}], "parts_alone": {"Sc_Si": {"stable_charges_in_HSE06": [0, -1], "charge_transition_levels": [{"transition": "(0/-1)", "above_valence_band_eV": {"HSE06": 0.47, "r2SCAN": 0.23, "r2SCAN_in_the_large_cell": 0.2}, "below_conduction_band_in_HSE06_eV": 2.67}], "levels_at_or_just_beyond_an_edge_in_HSE06": [{"transition": "(+1/0)", "above_valence_band_eV": {"HSE06": -0.04, "r2SCAN": -0.22}, "below_conduction_band_in_HSE06_eV": 3.18}]}}, "states": [{"method": "HSE06, with r²SCAN's change to the finer mesh in its energy", "charge": 4, "stable_for_fermi_levels_eV": null, "net_spin_μB": 0, "structure": "One Sc lies 0.40 Å from a 4-fold site of Si, with 4 C at 2.10 to 2.18 Å. One Sc lies 0.31 Å from a 4-fold site of Si, with 5 C at 2.12 to 2.77 Å. Those two atoms are 3.23 Å apart.", "energy_eV": {"HSE06": -2990.514}, "of_which_Kumagai_Oba_correction_eV": 2.583}, {"method": "HSE06, with r²SCAN's change to the finer mesh in its energy", "charge": 2, "stable_for_fermi_levels_eV": null, "net_spin_μB": 2, "structure": "One Sc lies on a 4-fold site of Si, with 4 C at 2.06 to 2.21 Å. One Sc lies on a 4-fold site of Si, with 5 C at 2.05 to 2.92 Å. Those two atoms are 3.27 Å apart. Its largest moments, in μB, are 0.56 on C, 0.55 on C, 0.54 on C, -0.53 on C and 0.22 on Sc. With opposed moments it may be a broken-symmetry stand-in, in which case the true spin state and the gaps to other spins may differ.", "energy_eV": {"HSE06": -2992.963}, "of_which_Kumagai_Oba_correction_eV": 0.829}, {"method": "HSE06, with r²SCAN's change to the finer mesh in its energy", "charge": 1, "stable_for_fermi_levels_eV": null, "net_spin_μB": 1, "structure": "One Sc lies on a 4-fold site of Si, with 4 C at 2.11 to 2.14 Å. One Sc lies on a 4-fold site of Si, with 4 C at 2.09 to 2.15 Å. Those two atoms are 3.19 Å apart. Its largest moments, in μB, are 0.58 on C, 0.54 on C, -0.50 on C and 0.16 on Sc. With opposed moments it may be a broken-symmetry stand-in, in which case the true spin state and the gaps to other spins may differ.", "energy_eV": {"HSE06": -2993.271}, "of_which_Kumagai_Oba_correction_eV": 0.288}, {"method": "HSE06, with r²SCAN's change to the finer mesh in its energy", "charge": 0, "stable_for_fermi_levels_eV": [0.0, 0.48], "net_spin_μB": 0, "structure": "One Sc lies on a 4-fold site of Si, with 4 C at 2.05 to 2.17 Å. One Sc lies on a 4-fold site of Si, with 4 C at 2.06 to 2.15 Å. Those two atoms are 3.20 Å apart. Its largest moments, in μB, are 0.56 on C and -0.52 on C. With opposed moments it may be a broken-symmetry stand-in, in which case the true spin state and the gaps to other spins may differ.", "energy_eV": {"HSE06": -2993.281}, "of_which_Kumagai_Oba_correction_eV": 0, "nearest_atoms": ["Sc 0.84 -1.36 -0.02", "Sc -0.84 1.36 0.02", "C -0.94 -0.58 -0.64", "C 0.76 -3.39 -0.59", "C 0.96 2.27 -0.60", "C -0.78 1.29 2.15", "C -2.63 2.35 -0.64", "C 0.77 -1.37 2.13", "C 2.63 -0.30 -0.64"], "next_state_found": {"method": "HSE06, with r²SCAN's change to the finer mesh in its energy", "higher_by_eV": {"HSE06": 0.0}, "net_spin_μB": 2, "structure": "One Sc lies on a 4-fold site of Si, with 4 C at 2.04 to 2.17 Å. One Sc lies on a 4-fold site of Si, with 4 C at 2.06 to 2.15 Å. Those two atoms are 3.20 Å apart. Its largest moments, in μB, are 0.55 on C, 0.51 on C, 0.11 on Sc and 0.10 on Sc."}}, {"method": "HSE06, with r²SCAN's change to the finer mesh in its energy", "charge": -1, "stable_for_fermi_levels_eV": [0.48, 0.93], "net_spin_μB": 1, "structure": "One Sc lies on a 4-fold site of Si, with 4 C at 2.09 to 2.13 Å. One Sc lies on a 4-fold site of Si, with 4 C at 2.09 to 2.12 Å. Those two atoms are 3.12 Å apart. Its largest moments, in μB, are 0.59 on C.", "energy_eV": {"HSE06": -2992.801}, "of_which_Kumagai_Oba_correction_eV": 0.02, "nearest_atoms": ["Sc 0.79 1.34 -0.01", "Sc -0.79 -1.34 0.01", "C -2.48 -0.31 -0.66", "C -0.73 -3.33 -0.64", "C 1.04 -0.60 -0.75", "C -0.94 2.34 -0.65", "C 2.54 2.33 -0.63", "C -0.73 -1.32 2.13", "C 0.81 1.33 2.12"], "next_state_found": {"method": "HSE06, with r²SCAN's change to the finer mesh in its energy", "higher_by_eV": {"HSE06": 0.06}, "net_spin_μB": 1, "structure": "One Sc lies on a 4-fold site of Si, with 4 C at 2.10 to 2.12 Å. One Sc lies on a 4-fold site of Si, with 5 C at 2.09 to 2.82 Å. Those two atoms are 3.19 Å apart. Its largest moments, in μB, are 0.59 on C and 0.10 on Sc."}}, {"method": "HSE06, with r²SCAN's change to the finer mesh in its energy", "charge": -2, "stable_for_fermi_levels_eV": [0.93, 3.14], "net_spin_μB": 0, "structure": "One Sc lies on a 4-fold site of Si, with 4 C at 2.05 to 2.15 Å. One Sc lies on a 4-fold site of Si, with 4 C at 2.06 to 2.15 Å. Those two atoms are 3.15 Å apart.", "energy_eV": {"HSE06": -2991.874}, "of_which_Kumagai_Oba_correction_eV": 0.384, "nearest_atoms": ["Sc 0.79 1.37 0.00", "Sc -0.79 -1.37 0.00", "C 0.96 -0.55 -0.70", "C -0.76 -3.36 -0.64", "C 2.54 2.34 -0.64", "C -2.51 -0.33 -0.65", "C -0.98 2.32 -0.65", "C -0.76 -1.33 2.14", "C 0.78 1.32 2.15"], "next_state_found": {"method": "HSE06, with r²SCAN's change to the finer mesh in its energy", "higher_by_eV": {"HSE06": 0.18}, "net_spin_μB": 0, "structure": "One Sc lies on a 4-fold site of Si, with 4 C at 2.06 to 2.11 Å. One Sc lies on a 4-fold site of Si, with 4 C at 2.09 to 2.12 Å. Those two atoms are 3.19 Å apart."}}], "search": {"charges_tried": [-4, -3, -2, -1, 0, 1, 2, 3, 4], "r2SCAN_relaxations_in_the_small_cell": 487, "r2SCAN_relaxations_in_the_main_cell": 44, "HSE06_relaxations": 20}, "host_crystal": {"lattice": "relaxed in r²SCAN", "primitive_cell_Å": ["3.0775 0.0000 0.0000", "-1.5388 2.6652 0.0000", "0.0000 0.0000 10.0765"], "atoms_Å": ["Si 0.0000 0.0000 10.0762", "Si 0.0000 0.0000 5.0380", "Si 0.0000 1.7768 2.5194", "Si 1.5388 0.8884 7.5577", "C 0.0000 0.0000 1.8885", "C 0.0000 0.0000 6.9268", "C 0.0000 1.7768 4.4143", "C 1.5388 0.8884 9.4526"], "static_permittivity_in_r2SCAN_xx_yy_zz": [9.7, 9.7, 10.4], "supercells": {"small": {"atoms": 96, "nearest_image_Å": 10.7}, "main": {"atoms": 160, "nearest_image_Å": 12.3, "matrix": [[0, 4, 0], [2, -1, -1], [-5, -2, 0]], "k_point": [0.188, 0.145, 0.25]}, "large": {"atoms": 320, "nearest_image_Å": 15.9}}}, "notes_on_the_results": {"notes_with_values_in_HSE06_unless_they_name_another_method": ["Sc_Si–Sc_Si(+1) has another spin within 0.1 eV, so its spin is undecided.", "Sc_Si–Sc_Si(0) has another spin within 0.1 eV, so its spin is undecided.", "Sc_Si(+1) has another spin within 0.1 eV, so its spin is undecided."]}, "run_times": ["search of many r²SCAN relaxations, four at a time, in the small cell, 11 runs (96 atoms): 622 to 1,368 s each on 16 vCPUs (AMD EPYC).", "r²SCAN relaxation, in the main cell, 45 runs: 28 to 176 s each on 8 vCPUs (AMD EPYC, Intel Xeon).", "HSE06 band edges, in the primitive cell (8 atoms): 8 s on 32 vCPUs (AMD EPYC).", "r²SCAN band edges, in the primitive cell, 2 runs (8 atoms): 6 to 10 s each on 32 vCPUs (AMD EPYC).", "HSE06 relaxation, in the main cell, 21 runs: 5 to 14 s each on one H100.", "r²SCAN single point, in the main cell on 2×2×2 k-points, 32 runs: 35 to 135 s each on 16 vCPUs (AMD EPYC, Intel Xeon).", "r²SCAN single point, in the main cell, 15 runs: 23 to 96 s each on 8 vCPUs (AMD EPYC, Intel Xeon).", "r²SCAN relaxation, in the large cell: 31 s on 32 vCPUs (AMD EPYC).", "r²SCAN relaxation, in the large cell, 4 runs: 4 to 11 s each on one H100."]}